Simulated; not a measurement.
{"material": "amorphous As₂₇Ge₂₅Te₄₈", "family": "selector and phase-change alloys", "design": {"base": "Te", "second": "Ge", "second_percent": 25, "third": "As", "third_percent": 27, "fourth": null, "fourth_percent": 0}, "nominal_atomic_percent": {"As": 27.0, "Ge": 25.0, "Te": 48.0}, "method": "One cell of this glass, which learned potentials quenched from the melt and DFT then relaxed. One cell's values scatter about the glass's. The melts were cooled under a load, which was chosen to bring six trial glasses near their measured densities. So fast a quench leaves more disorder than a real glass has, and the composition may really crystallise or unmix. VASP then calculated the cells in r²SCAN+rVV10 at one k-point, without spin. A cell counts as relaxed if no force is over 0.15 eV/Å. A learned potential proposes how the ions follow a strain or a field, and directions in which it slides are pinned. That can leave one cell's modulus a fifth too high. The moduli are Voigt's averages, an upper bound. Neighbours are counted within 0.4 Å of the sum of their covalent radii but not across four-membered rings, and their means are over the atoms. The mean bond length averages each kind of bond's median. The formation energy is from the elements' crystals and molecules, whose runs had their own cutoff and k-meshes, with no correction. The electrons' responses are plain r²SCAN's. The spectrum is of independent electrons on a finer mesh, with the empty bands raised by HSE06's shift. Tauc's line is fitted where α is 100,000 to 400,000 per cm. The index is at 1550 nm, from that spectrum alone. The index leaves out the defects' absorption, below the Tauc gap or under 0.25 eV in r²SCAN. A nearly gapless cell's index can be a fifth from the others'.", "check_against_measurements": {"summary": "Against measurements on chalcogenide films and glasses, this method's mean error, and its root-mean-square error in a change, were: density 3% low and 4% (32 cases, and 1 with no value); Young's modulus 14% low and 20% (32 cases); index 7% high and 11% (18 cases); dielectric constant κ 4% high and 24% (8 cases, and 2 with no value); Tauc gap 22% low and 29% (27 cases). Over amorphous materials of all sorts, they were 1% high and 2% for 50 bond lengths, and 1% high and 13% for 53 coordination numbers. Between like materials the Tauc gap did no better than predicting no change. There were too few cases to judge dielectric constant κ. No formation energy or thermal conductivity was compared.", "properties": {"density": {"bar": "met", "least_change_taken_as_resolved": "10%"}, "Young's modulus": {"bar": "missed, with an error in a change of 20%, against a bar of 13% and 44% for predicting no change", "least_change_taken_as_resolved": "22%"}, "refractive index": {"bar": "missed, with an error in a change of 11%, against a bar of 3.5% and 22% for predicting no change", "least_change_taken_as_resolved": "13%"}, "mean bond length": {"bar": "missed, with an error in a change of 2.7% among films, against a bar of 2% and 22% for predicting no change", "least_change_taken_as_resolved": "4%"}, "mean coordination number": {"bar": "missed, with an error in a change of 13% (15% among films), against a bar of 10% and 69% for predicting no change", "least_change_taken_as_resolved": "17%"}}, "failed": {"Tauc gap, between like materials": "an error in a change of 29%, against a bar of 9% and 24% for predicting no change"}}, "atoms_in_the_cell": {"As": 26, "Ge": 24, "Te": 46}, "density_g_per_cm3": 5.303, "youngs_modulus_gpa": 26.509, "mean_coordination": 2.792, "mean_bond_length_angstrom": 2.616, "formation_energy_ev_per_atom": 0.074, "bulk_modulus_gpa": 18.59, "shear_modulus_gpa": 10.5, "failures": [], "structure_from_the_learned_potential": {"cubic_cell_side_angstrom": 14.373, "positions_angstrom": {"As": [[13.662, 4.756, 5.641], [13.491, 7.193, 9.8], [6.216, 13.315, 3.636], [0.914, 12.26, 14.367], [10.072, 5.226, 10.718], [2.318, 2.295, 10.193], [0.825, 10.988, 12.272], [6.991, 0.615, 8.335], [0.956, 1.827, 5.14], [6.873, 12.41, 5.872], [10.569, 13.323, 8.428], [3.95, 0.765, 1.196], [9.305, 3.114, 13.439], [9.298, 3.754, 3.173], [11.542, 5.961, 8.857], [8.987, 11.432, 8.509], [11.645, 11.505, 10.851], [7.131, 2.884, 2.546], [0.19, 1.943, 2.802], [1.697, 0.133, 2.034], [3.637, 14.032, 13.349], [0.981, 4.256, 2.368], [8.357, 12.807, 2.519], [9.462, 10.35, 10.673], [1.629, 4.474, 4.797], [6.191, 2.927, 8.634]], "Ge": [[6.725, 1.255, 4.347], [12.645, 7.744, 12.034], [4.773, 9.024, 10.577], [4.07, 6.626, 6.32], [4.146, 2.589, 7.327], [9.644, 9.896, 3.574], [1.008, 4.751, 12.653], [4.74, 2.625, 10.62], [5.517, 4.78, 3.083], [5.629, 8.684, 4.285], [10.707, 9.926, 7.531], [3.257, 5.912, 12.623], [1.727, 8.674, 13.843], [8.23, 1.327, 6.313], [10.531, 3.056, 8.852], [1.813, 0.815, 12.114], [0.994, 9.051, 5.176], [6.312, 3.471, 14.147], [12.594, 7.794, 3.478], [12.873, 10.131, 12.459], [4.512, 9.125, 6.664], [6.244, 11.092, 12.549], [12.861, 12.667, 0.577], [9.942, 1.127, 0.386]], "Te": [[12.88, 1.129, 5.802], [12.918, 10.331, 8.885], [9.652, 7.565, 7.985], [2.845, 4.761, 7.892], [3.554, 7.002, 0.587], [9.975, 7.267, 3.665], [4.61, 11.619, 10.579], [12.892, 1.772, 8.468], [7.775, 9.891, 5.543], [2.525, 7.068, 4.086], [3.072, 11.051, 3.502], [11.642, 3.626, 12.124], [7.655, 14.242, 0.455], [7.419, 10.496, 1.633], [11.688, 10.625, 5.198], [12.58, 13.216, 3.019], [10.138, 7.367, 12.412], [6.537, 6.235, 5.254], [9.364, 3.622, 6.511], [9.979, 13.819, 5.882], [0.928, 10.295, 1.793], [9.175, 0.765, 9.805], [6.929, 6.006, 0.866], [10.732, 1.523, 2.838], [14.055, 6.666, 14.032], [3.74, 3.329, 0.757], [2.068, 9.268, 7.621], [11.763, 14.366, 13.26], [0.291, 2.373, 13.6], [9.639, 5.063, 0.856], [5.517, 4.892, 11.736], [12.847, 4.962, 3.119], [2.854, 0.525, 8.343], [2.224, 13.663, 4.462], [5.715, 0.682, 12.061], [6.518, 8.502, 12.403], [14.246, 4.667, 10.287], [6.067, 8.161, 8.544], [2.487, 7.722, 10.883], [4.454, 11.838, 6.665], [8.61, 12.175, 12.374], [13.33, 7.356, 6.079], [4.425, 2.453, 4.755], [0.238, 13.38, 11.033], [11.769, 10.31, 0.395], [5.066, 11.501, 0.469]]}}, "structure_relaxed_by_dft": {"cubic_cell_side_angstrom": 14.413, "positions_angstrom": {"As": [[13.814, 4.81, 5.658], [13.525, 7.247, 9.854], [6.338, 13.298, 3.585], [0.901, 12.257, 0.055], [10.085, 5.247, 10.714], [2.316, 2.309, 10.252], [0.772, 11.052, 12.297], [6.958, 0.558, 8.267], [0.715, 1.885, 5.087], [7.029, 12.418, 5.817], [10.556, 13.278, 8.437], [3.96, 0.706, 1.286], [9.326, 3.154, 13.441], [9.339, 3.814, 3.111], [11.629, 5.962, 8.872], [8.948, 11.376, 8.47], [11.572, 11.522, 10.865], [7.15, 2.966, 2.516], [0.119, 1.896, 2.678], [1.709, 0.001, 2.218], [3.586, 14.014, 13.474], [0.962, 4.254, 2.323], [8.469, 12.797, 2.416], [9.411, 10.317, 10.678], [1.709, 4.444, 4.744], [6.151, 2.867, 8.661]], "Ge": [[6.798, 1.253, 4.264], [12.693, 7.788, 12.115], [4.699, 9.041, 10.564], [4.114, 6.621, 6.422], [4.122, 2.489, 7.298], [9.702, 9.946, 3.454], [1.053, 4.802, 12.683], [4.74, 2.553, 10.691], [5.537, 4.841, 3.149], [5.461, 8.744, 4.255], [10.713, 9.876, 7.475], [3.273, 5.981, 12.564], [1.762, 8.778, 13.942], [8.241, 1.314, 6.266], [10.511, 3.039, 8.927], [1.791, 0.818, 12.191], [1.191, 9.253, 5.193], [6.35, 3.449, 14.277], [12.711, 8.038, 3.673], [12.83, 10.196, 12.529], [4.552, 9.117, 6.759], [6.175, 11.178, 12.558], [12.882, 12.638, 0.687], [10.031, 1.162, 0.35]], "Te": [[12.782, 1.002, 5.93], [12.885, 10.299, 8.921], [9.721, 7.458, 7.86], [2.78, 4.656, 7.8], [3.567, 7.011, 0.542], [10.1, 7.316, 3.595], [4.376, 11.634, 10.677], [12.875, 1.765, 8.574], [7.759, 9.874, 5.403], [2.625, 7.033, 4.162], [3.365, 11.2, 3.972], [11.674, 3.704, 12.174], [7.703, 14.35, 0.462], [7.52, 10.5, 1.479], [11.841, 10.584, 5.144], [12.718, 13.227, 3.142], [10.177, 7.384, 12.434], [6.535, 6.266, 5.321], [9.424, 3.565, 6.551], [9.973, 13.78, 5.878], [1.129, 10.225, 1.727], [9.126, 0.738, 9.745], [6.882, 6.028, 0.926], [10.749, 1.602, 2.831], [14.146, 6.718, 14.08], [3.75, 3.245, 0.708], [2.117, 9.569, 7.703], [11.945, 0.006, 13.37], [0.254, 2.451, 13.635], [9.699, 5.124, 0.803], [5.515, 4.852, 11.787], [12.963, 5.033, 3.152], [2.733, 0.509, 8.391], [1.984, 13.948, 4.79], [5.67, 0.585, 12.128], [6.453, 8.581, 12.419], [14.255, 4.712, 10.354], [6.28, 8.501, 8.633], [2.503, 7.585, 10.615], [4.526, 11.925, 6.489], [8.56, 12.247, 12.297], [13.527, 7.384, 6.218], [4.473, 2.428, 4.741], [0.237, 13.421, 11.074], [11.648, 10.359, 0.415], [5.068, 11.475, 0.519]]}}, "run_times": ["melt and quench on a learned NEP in LAMMPS, and an anneal on PET-MAD-S 1.6, 6 runs (96 to 104 atoms): 912 to 1,822 s each on 4 vCPUs (AMD EPYC).", "r²SCAN+rVV10 relaxation in VASP, 6 runs (96 to 104 atoms): 456 to 2,059 s each on 16 vCPUs (AMD EPYC, Intel Xeon).", "r²SCAN response to a field in VASP, 4 runs (96 to 104 atoms): 2,459 to 7,139 s each on 16 vCPUs (AMD EPYC).", "r²SCAN+rVV10 force constants in VASP, 3 runs (96 to 104 atoms): 534 to 995 s each on 16 vCPUs (AMD EPYC).", "r²SCAN+rVV10 elastic constants in VASP, 6 runs (96 to 104 atoms): 917 to 1,441 s each on 16 vCPUs (AMD EPYC, Intel Xeon).", "HSE06 levels in VASP, 4 runs (96 to 104 atoms): 227 to 378 s each on 16 vCPUs (AMD EPYC).", "r²SCAN optical spectrum in VASP, 4 runs (96 to 104 atoms): 601 to 860 s each on 16 vCPUs (AMD EPYC, Intel Xeon)."]}